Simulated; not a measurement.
{"formula": "SrO", "space_group": "P6_3/mmc", "property": "spin–orbit splittings at the band edges", "method": {"name": "r²SCAN with spin–orbit coupling", "program": "dft", "known_error": "In our tests on 11 semiconductors with no atom heavier than tellurium, r²SCAN's split-off energies were typically 5% under the measured ones (in Carrier and Wei, arXiv:cond-mat/0403409), while its gaps are usually too narrow, and its spin splittings have had only one test against measurement (Sakano et al., arXiv:1205.3005)."}, "notes": ["The bands, and so the gap, were made self-consistent with spin–orbit coupling, with no atom moved.", "The crystal has an inversion, which with time reversal keeps every level twofold, so no band's spins are split.", "The remaining notes are on the crystal's structure and ground state.", "The gap in r²SCAN is typically 20 to 30% too narrow, by our tests."], "values": {"r²SCAN_gap_without_the_coupling_eV": 3.7, "r²SCAN_gap_with_the_coupling_eV": 3.69, "valence_top_at": "Γ", "conduction_bottom_at": "M", "valence_spin_splitting_meV": 0, "valence_spin_splitting_coefficient_α_eV_Å": 0, "conduction_spin_splitting_meV": 0, "conduction_spin_splitting_coefficient_α_eV_Å": 0}, "measured": ["Measured on SrO (Fm-3m): band gap 5.77 eV.", "Measured on SrO (Fm-3m): band gap 5.8 eV."], "structure": {"cell": {"a": 3.609, "c": 48.526}, "sites": [["Sr", "2a", 0, 0, 0], ["Sr", "2c", "1/3", "2/3", 0.25], ["Sr", "4e", 0, 0, 0.1254], ["Sr", "4f", "1/3", "2/3", 0.0627], ["Sr", "4f", "1/3", "2/3", 0.6873], ["O", "4e", 0, 0, 0.2181], ["O", "4f", "1/3", "2/3", 0.1564], ["O", "4f", "1/3", "2/3", 0.5309], ["O", "4f", "1/3", "2/3", 0.5946]], "relaxed_in": "r²SCAN", "starting_structure": "a guess, made by putting other elements into another crystal's structure, and relaxing or resizing it with learned potentials"}, "ground_state": {"method": "r²SCAN", "program": "dft", "energy_above_hull_meV_per_atom": 37, "magnetic_order": "none"}, "notes_on_the_results": {"notes": ["Without the coupling, the conduction edge at M has three levels within 111 meV. With it, the second pair of levels there lies 108 meV higher than the first, and the third 111 meV higher. The closest fit to one threefold level has a split-off energy of under 1 meV. That doesn't count as a value, since unrelated levels can fit so small an energy by chance.", "Without the coupling, the valence edge isn't a threefold level that lies clear of the other bands, so it gets no split-off energy.", "The remaining notes are on the crystal's structure and ground state.", "The crystal's relaxation began in space group Cmcm with 32 atoms in the primitive cell, and ended within 0.03 Å of the higher symmetry of space group P6_3/mmc.", "The crystal lies 37 meV per atom above another structure of this formula, a measured one (COD 7200689) in space group Fm-3m."]}, "run_times": {"this_property": ["r²SCAN+SOC single point with band energies (32 atoms, 49 k-points, with a search for the band edges over many further k-points): 78 s on 16 vCPUs (AMD EPYC)."]}}